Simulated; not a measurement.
{"formula": "NaGaS3", "space_group": "P2_1", "property": "relaxed structure and formation energy", "method": {"name": "r²SCAN", "program": "dft", "known_error": "On compounds other than oxides and halides in our tests, it missed measured formation enthalpies by 0.06 eV per atom and volumes by 1.6% on average. Its competing phases and elements may have used any of our builds. Put on one zero, their energies agreed within 0.13 meV per atom in nine of ten, but about one magnetic run in fifty ended in another state."}, "notes": ["A learned potential took the relaxation's first steps, and DFT finished it. No distortion of lower symmetry was looked for, except any that an order of spins or orbitals brings, so the crystal may be unstable against one.", "The hull is built from a list of measured and predicted phases of these elements, in the same method. Most of those were relaxed by a learned potential and then loosely by DFT, which in a few left the potential's cell as it was.", "A label such as S1 counts that element's sites, in the structure's order.", "The formation energy is relative to bcc Na, α-Ga and orthorhombic S₈.", "The gap in r²SCAN is typically 20 to 30% too narrow, by our tests."], "structure": {"cell": {"a": 4.927, "b": 6.56, "c": 7.477, "beta": 107.22}, "sites": [["Na", "2a", 0.2259, 0, 0.3028], ["Ga", "2a", 0.4294, 0.0501, 0.8533], ["S", "2a", 0.0166, 0.8876, 0.6784], ["S", "2a", 0.3219, 0.5856, 0.3641], ["S", "2a", 0.3319, 0.3877, 0.8825]], "relaxed_in": "r²SCAN", "before_relaxation": {"source": "a calculated one from the Alexandria database", "space_group": "P2_1", "cell": {"a": 4.973, "b": 6.612, "c": 7.68, "beta": 107.1}, "sites": [["Na", "2a", 0.2205, 0, 0.3159], ["Ga", "2a", 0.4362, 0.0578, 0.8605], ["S", "2a", 0.0259, 0.8936, 0.6847], ["S", "2a", 0.3172, 0.5833, 0.3563], ["S", "2a", 0.3425, 0.3994, 0.8745]]}}, "values": {"formation_energy_eV_per_atom": -0.839, "energy_above_hull_meV_per_atom": 68, "cohesive_energy_eV_per_atom": 3.4, "band_gap_eV": 2.26, "gap_is_direct": false, "least_direct_gap_eV": 2.57, "density_g_per_cm3": 2.72, "volume_Å3_per_atom": 23.08, "magnetic_order": "none", "dimensions_of_bonding": 3, "is_polar": true, "nearest_neighbours_Å": {"S–S": 2.06, "Ga–S": 2.25, "Na–S": 2.77}, "neighbours": {"Na": "6 S at 2.77 to 3.35 Å [1 more S at 3.88 Å]", "Ga": "4 S at 2.25 to 2.33 Å [GaS₄ tetrahedron, angles 98 to 116°]", "S1": "1 S at 2.06 Å, 1 Ga at 2.33 Å (S–S–Ga 109°) and 2 Na at 2.83 and 3.35 Å", "S2": "1 S at 2.06 Å, 1 Ga at 2.32 Å (S–S–Ga 114°) and 2 Na at 2.77 and 2.86 Å", "S3": "2 Ga at 2.25 and 2.29 Å (118° apart) and 2 Na at 2.79 and 3.00 Å"}, "shortest_distances_of_other_pairs_Å": {"Na–Ga": 3.76, "Ga–Ga": 3.89}, "lowest_mixture_of_other_formulas": [{"formula": "NaGaS2", "space_group": "I-42d", "share_of_atoms": 0.8, "formation_energy_eV_per_atom": -1.134, "structure_is_by_analogy": true}, {"formula": "S", "share_of_atoms": 0.2}], "energy_above_that_mixture_meV_per_atom": 68}, "notes_on_the_results": {"notes": ["Through its 6 S, Na shares edges with 2 Ga, and corners with 6 Na (Na–S–Na 113 to 119°) and 4 Ga. Through its 4 S, Ga shares edges with 2 Na, and corners with 4 Na and 2 Ga (Ga–S–Ga 118°).", "Another structure of this formula, one built by analogy with a form of CsGaS₃, in space group P2_1/c, lies 31 meV per atom above the crystal.", "No moments survive from a start with parallel spins.", "The band gap is indirect, from the zone-boundary point k = (0.5, 0, 0) to a point near k = (0.31, 0, −0.16). The least direct gap lies at a point near k = (0.39, 0, −0.2). Here k is in the reciprocal axes of the conventional cell."]}, "run_times": {"relaxation_and_ground_state": ["The learned potential PET-MAD, first guess at the structure, which DFT may not use (10 atoms): 15 s on 4 vCPUs (AMD EPYC).", "r²SCAN single point, 2 runs (10 atoms): 26 s (54 k-points, spin-polarised) and 26 s (162 k-points) on 4 vCPUs (Intel Xeon).", "r²SCAN relaxation (10 atoms, 54 k-points, 6 steps): 32 s on 4 vCPUs (Intel Xeon).", "r²SCAN single point with band energies (10 atoms, 54 k-points, bands at 105 k-points): 20 s on 16 vCPUs (Intel Xeon).", "r²SCAN single point with band energies, 3 runs (10 atoms, 54 k-points): from 16 s (bands at 10 k-points) to 20 s (bands at 25 k-points) on 4 vCPUs (Intel Xeon), summing to 56 s.", "Together these used 16 vCPU-minutes."]}}